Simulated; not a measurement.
{"formula": "LuO(NO3)", "space_group": "Aem2", "property": "relaxed structure and formation energy", "method": {"name": "r²SCAN+rVV10", "program": "dft", "known_error": "On layered crystals in our tests, it missed measured formation enthalpies by 0.08 eV per atom and volumes by 1.9% on average. Its competing phases and elements may have used any of our builds. Put on one zero, their energies agreed within 0.13 meV per atom in nine of ten, but about one magnetic run in fifty ended in another state."}, "notes": ["The hull is built from a list of measured and predicted phases of these elements, in the same method. Most of those were relaxed by a learned potential and then loosely by DFT, which in a few left the potential's cell as it was.", "A label such as O1 counts that element's sites, in the structure's order.", "The formation energy is relative to hcp Lu (ferromagnetic in r²SCAN+rVV10, unlike the real metal; the moments lower that metal by about 25 meV per Lu atom), N₂ molecules and O₂ molecules.", "The gap in r²SCAN+rVV10 is typically 20 to 30% too narrow, by our tests."], "caution": "Some of these results are doubtful; see the notes after them.", "values": {"formation_energy_eV_per_atom": -1.821, "energy_above_hull_meV_per_atom": 36, "cohesive_energy_eV_per_atom": 5.28, "band_gap_eV": 3.14, "gap_is_direct": false, "least_direct_gap_eV": 3.19, "density_g_per_cm3": 6.05, "volume_Å3_per_atom": 11.57, "magnetic_order": "none", "dimensions_of_bonding": 2, "is_polar": true, "nearest_neighbours_Å": {"N–O": 1.19, "Lu–O": 2.17}, "neighbours": {"Lu": "8 O (2 at 2.17, 2 at 2.23 and 4 at 2.49 Å) [LuO₈ cube]", "N": "3 O (1 at 1.19 and 2 at 1.29 Å)", "O1": "4 Lu (2 at 2.17 and 2 at 2.23 Å)", "O2": "1 N at 1.19 Å", "O3": "1 N at 1.29 Å and 2 Lu at 2.49 Å"}, "shortest_distances_of_other_pairs_Å": {"Lu–Lu": 3.46}, "lowest_mixture_of_other_formulas": [{"formula": "Lu(NO3)3", "space_group": "P2_1/c", "share_of_atoms": 0.722, "formation_energy_eV_per_atom": -1.055, "structure_is_by_analogy": true}, {"formula": "Lu2O3", "space_group": "Ia-3", "share_of_atoms": 0.278, "formation_energy_eV_per_atom": -3.917, "structure_is_from": "the Materials Project"}], "energy_above_that_mixture_meV_per_atom": 29}, "structure": {"cell": {"a": 9.567, "b": 5.317, "c": 5.457}, "sites": [["Lu", "4c", 0.1154, 0.25, 0], ["N", "4c", 0.3419, 0.25, 0.3651], ["O", "4a", 0, 0, 0.241], ["O", "4c", 0.4473, 0.25, 0.48], ["O", "8d", 0.2792, 0.0476, 0.2948]], "relaxed_in": "r²SCAN+rVV10", "before_relaxation": {"source": "a calculated one, made by putting other elements into a structure from the Materials Project or the Crystallography Open Database and relaxing it with the learned potential PET-OMat", "space_group": "Aem2", "cell": {"a": 10.7, "b": 5.336, "c": 5.5}, "sites": [["Lu", "4c", 0.102, 0.25, 0], ["N", "4c", 0.3118, 0.25, 0.3352], ["O", "4a", 0, 0, 0.2397], ["O", "4c", 0.4103, 0.25, 0.4417], ["O", "8d", 0.2527, 0.0461, 0.2701]]}}, "notes_on_the_results": {"notes": ["DFT reaches this structure both by itself and after a learned potential has taken the relaxation's first steps. No distortion of lower symmetry was looked for, except any that an order of spins or orbitals brings, so the crystal may be unstable against one.", "The crystal's relaxation moved far from the starting structure.", "Through its 8 O, Lu shares edges with 8 Lu and 1 N, and corners with 2 N. Through its 3 O, N shares an edge with 1 Lu, and corners with 2 Lu.", "The strongest bonds, judged by their lengths, form layers, and the shortest contact between those is O–O at 2.84 Å.", "The crystal lies 36 meV per atom above another structure of this formula, one built by analogy with a form of YNO₄, in space group Pcca. That structure has a formation energy of −1.857 eV per atom and 10.9 Å³ per atom, and is listed with 24 atoms in its primitive cell. On its own mesh of k-points, that structure's gap is 3.1 eV in r²SCAN+rVV10.", "No moments survive from a start with parallel spins.", "The band gap is indirect, from the zone-boundary point k = (0, 0, 1) to the zone-boundary point k = (0.5, 0, 1). The least direct gap lies at the zone-boundary point k = (0.5, 0, 1). Here k is in the reciprocal axes of the conventional cell."]}, "run_times": {"relaxation_and_ground_state": ["r²SCAN+rVV10 single point, 2 runs (12 atoms, spin-polarised): 18 s (64 k-points) and 20 s (72 k-points) on 4 vCPUs (Intel Xeon).", "r²SCAN+rVV10 relaxation, 3 runs (12 atoms): from 20 s (48 k-points, 4 steps) to 33 s (72 k-points, 10 steps) on 4 vCPUs (Intel Xeon), summing to 75 s.", "r²SCAN+rVV10 relaxation (12 atoms, 300 k-points, 2 steps): 8 s on 16 vCPUs (Intel Xeon).", "r²SCAN+rVV10 single point with band energies (12 atoms, 72 k-points, bands at 99 k-points): 15 s on 16 vCPUs (Intel Xeon).", "r²SCAN+rVV10 single point with band energies (12 atoms, 72 k-points, bands at 17 k-points): 14 s on 4 vCPUs (Intel Xeon).", "Together these used 15 vCPU-minutes."]}}